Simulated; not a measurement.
{"formula": "PaTeClO6", "space_group": "Imma", "property": "effective masses", "method": {"name": "r²SCAN without spin–orbit coupling or phonons, as the bare bands' conductivity masses, averaged over each edge's carriers at 300 K", "program": "The DFT code and BoltzTraP2 26.3.1"}, "notes": ["A carrier's mass is the harmonic mean over directions.", "The distance to the next band is the least at one k-point, among the states within 0.1 eV of the edge.", "Values are capped at 50 mₑ. A heavier mass is only rough, and the interpolation's noise can make it far too light.", "In reality an actinide's 5f bands are much changed by spin–orbit coupling and by correlation, which are left out, so the figures for any edge that is made of them are only a rough guide.", "Coordinates of k are in the reciprocal axes of the conventional cell.", "The remaining notes are on the crystal's structure and ground state.", "Few compounds of Pa have been made, so a missing competing phase is likelier than usual.", "Where empty 5f levels set the gap, that in r²SCAN can be far narrower than a hybrid functional's, and we haven't tested it against measurement."], "caution": "Some of these results are doubtful; see the notes after them.", "values": {"electron_mass_mₑ": 1.5, "electron_masses_by_direction_mₑ": {"along c": 1.4, "along a": 1.6, "along b": 1.8}, "electron_density_of_states_mass_mₑ": 1.6, "effective_density_of_conduction_states_at_300_K_per_cm3": 4.9e+19, "conduction_bottom_at": "zone-boundary point k = (0, 0, 1)", "distance_to_the_next_conduction_band_eV": 0.52, "hole_mass_mₑ": 4.7, "hole_masses_by_direction_mₑ": {"along a": 1.7, "along c": 33, "along b": "over 50"}, "hole_density_of_states_mass_mₑ": 8.2, "effective_density_of_valence_states_at_300_K_per_cm3": 5.9e+20, "valence_top_at": "zone-boundary point k = (0, 0, 1)", "distance_to_the_next_valence_band_eV": 0.09}, "structure": {"cell": {"a": 7.229, "b": 8.684, "c": 10.422}, "sites": [["Pa", "4a", 0, 0, 0], ["Te", "4c", 0.25, 0.25, 0.25], ["Cl", "4e", 0, 0.25, 0.7407], ["O", "4e", 0, 0.25, 0.3156], ["O", "4e", 0, 0.25, 0.9028], ["O", "16j", 0.1946, 0.0951, 0.1253]], "relaxed_in": "r²SCAN", "starting_structure": "a calculated one from the Alexandria database"}, "ground_state": {"method": "r²SCAN", "program": "dft", "energy_above_hull_meV_per_atom": 90, "magnetic_order": "none"}, "notes_on_the_results": {"notes": ["Holes, whose edge lies at the zone-boundary point k = (0, 0, 1): 1.71 mₑ along a, 32.9 along c and 52 along b, with a harmonic mean of 4.73. Their density-of-states mass, with all bands and valleys, is 8.18 mₑ. At the edge's own wavevector, the next band lies 0.13 eV lower. Among the states within 0.1 eV of the edge, that vertical distance falls to about 0.09 eV."], "on_the_method": {"known_error": "We have no test on bands as narrow as its holes', whose masses depend strongly on the functional, and whose real carriers often hop as small polarons."}}, "run_times": {"this_property": ["r²SCAN single point with band energies, 5 runs (18 atoms, 32 k-points): from 9 s (bands at 207 k-points) to 19 s (bands at 320 k-points) on 16 vCPUs, summing to 67 s.", "r²SCAN single point with band energies (18 atoms, 32 k-points, bands at 1 k-point): 13 s on 4 vCPUs (Intel Xeon).", "BoltzTraP2, band interpolation and Boltzmann transport (18 atoms, 5 bands, 367 irreducible k-points): 3 s on 4 vCPUs (AMD EPYC).", "Together these used 19 vCPU-minutes."]}}